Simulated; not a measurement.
{"formula": "Tl2BaS2", "space_group": "R-3m", "property": "effective masses", "method": {"name": "r²SCAN+rVV10 without spin–orbit coupling or phonons, as the bare bands' conductivity masses, averaged over each edge's carriers at 300 K", "program": "The DFT code and BoltzTraP2 26.3.1", "known_error": "Without spin–orbit coupling, masses in compounds of Tl, Pb, Bi, Po or At can be far off, and in our tests on two lead chalcogenides were about four times the measured ones or more."}, "notes": ["A carrier's mass is the harmonic mean over directions.", "The distance to the next band is the least at one k-point, among the states within 0.1 eV of the edge.", "Spin–orbit coupling on its heavy atoms can change the masses markedly.", "Coordinates of k are in the reciprocal axes of the conventional cell.", "The remaining notes are on the crystal's structure and ground state.", "The gap in r²SCAN+rVV10 is typically 20 to 30% too narrow, by our tests.", "With spin–orbit coupling a gap in r²SCAN+rVV10 is usually too narrow, so it needn't be nearer the real one than the gap without."], "caution": "Some of these results are doubtful; see the notes after them.", "structure": {"cell": {"a": 4.388, "c": 27.789}, "sites": [["Tl", "6c", 0, 0, 0.2102], ["Ba", "3a", 0, 0, 0], ["S", "6c", 0, 0, 0.3999]], "relaxed_in": "r²SCAN+rVV10", "starting_structure": "a calculated one from the Open Quantum Materials Database"}, "values": {"electron_mass_mₑ": 0.54, "electron_masses_by_direction_mₑ": {"in the ab plane": 0.46, "along c": 0.82}, "electron_density_of_states_mass_mₑ": 1.7, "effective_density_of_conduction_states_at_300_K_per_cm3": 5.7e+19, "conduction_bottom_at": "zone-boundary point k = (0.5, 0, 0.5)", "distance_to_the_next_conduction_band_eV": 0.37, "hole_mass_mₑ": 0.43, "hole_masses_by_direction_mₑ": {"in the ab plane": 0.5, "along c": 0.33}, "hole_density_of_states_mass_mₑ": 0.41, "effective_density_of_valence_states_at_300_K_per_cm3": 6.6e+18, "valence_top_at": "Γ", "distance_to_the_next_valence_band_eV": 1.23}, "ground_state": {"method": "r²SCAN+rVV10", "program": "dft", "energy_above_hull_meV_per_atom": 4, "magnetic_order": "none"}, "notes_on_the_results": {"notes": ["HSE06 puts the conduction bottom at Γ, so the electrons' masses may differ from these.", "With spin–orbit coupling the conduction bottom is at Γ, so the electrons' masses may differ from these."]}, "run_times": {"this_property": ["r²SCAN+rVV10 single point with band energies (5 atoms, 64 k-points, bands at 48 k-points): 6 s on 4 vCPUs (AMD EPYC).", "r²SCAN+rVV10 single point with band energies, 5 runs (5 atoms, 64 k-points): from 5 s (bands at 255 k-points) to 10 s (bands at 320 k-points) on 16 vCPUs (Intel Xeon), summing to 34 s.", "BoltzTraP2, band interpolation and Boltzmann transport (5 atoms, 3 bands, 757 irreducible k-points): 40 s on 4 vCPUs (AMD EPYC).", "Together these used 12 vCPU-minutes."]}}